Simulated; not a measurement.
{"formula": "LuIr2", "space_group": "Fd-3m", "property": "relaxed structure and ground state", "method": {"name": "vdW-DF3-opt2", "program": "VASP 6.6.1", "in_general": "The crystal is relaxed with density functional theory in VASP, a plane-wave PAW code, using vdW-DF3-opt2, a nonlocal van der Waals functional, with spin. DFT starts from a learned potential's guess (PET-MAD or PET-OMat) where that lies near the starting structure, and from the starting structure too where the guess goes far. A few collinear magnetic orders are tried wherever a moment survives, and the relaxation keeps the starting symmetry unless such an order lowers it. All this is at 0 K, for perfectly ordered crystals, without zero-point energy, spin–orbit coupling or a Hubbard U. VASP gives the energies, forces and stresses, and our own optimiser moves the atoms and the cell, with the stress corrected for the finite cutoff."}, "structure": {"origin_choice": 2, "cell": {"a": 7.468}, "sites": [["Lu", "8a", 0.125, 0.125, 0.125], ["Ir", "16d", 0.5, 0.5, 0.5]], "relaxed_in": "vdW-DF3-opt2", "starting_structure": "a measured one from the Crystallography Open Database", "before_relaxation": {"space_group": "Fd-3m", "origin_choice": 2, "cell": {"a": 7.453}, "sites": [["Lu", "8a", 0.125, 0.125, 0.125], ["Ir", "16d", 0.5, 0.5, 0.5]]}}, "values": {"volume_Å3_per_atom": 17.36, "density_g_per_cm3": 17.84, "formation_energy_eV_per_atom": -0.786, "band_gap_eV": 0.0, "magnetic_order": "none"}, "measured": ["Measured at an unlisted temperature: a = 7.453 Å (Takano et al., Solid State Communications 61, 611, 1987; COD 1522985). The relaxed volume is 0.6% larger."], "notes_on_the_results": {"notes": ["Relaxed LuIr₂: space group Fd-3m, 6 atoms in the primitive cell, 17.36 Å³ per atom, 17.84 g/cm³", "Neighbours: Lu has 12 Ir at 3.10 Å and 4 Lu at 3.23 Å. Ir has 6 Ir at 2.64 Å and 6 Lu at 3.10 Å [icosahedron].", "Formation energy: −0.786 eV per atom, from hcp Lu (space group P6_3/mmc) and fcc Ir (space group Fm-3m).", "Magnetism: no moments. No lower state came from starting with parallel or opposed spins.", "Band gap (vdW-DF3-opt2): none, so it is a metal. The density of states at the Fermi level, averaged over about 0.1 eV, is 0.56 per eV per atom."]}, "run_times": {"this_calculation": ["VASP, vdW-DF3-opt2 single point, 9 runs: from 35 s (6 atoms, 6×6×6 k-mesh, light settings) to 4.5 min (12 atoms, 108 k-points, spin-polarised, light settings) on 16 vCPUs (AMD EPYC), summing to 12 min.", "The learned potential PET-OMat, finite-difference Hessian to precondition DFT's relaxation (6 atoms): 7 s on 4 vCPUs (Intel Xeon).", "VASP, vdW-DF3-opt2 relaxation (6 atoms, 6×6×6 k-mesh, 3 steps): 73 s on 16 vCPUs (AMD EPYC).", "VASP, vdW-DF3-opt2 single point with band energies (6 atoms, 432 k-points, bands at 45 k-points): 71 s on 16 vCPUs (AMD EPYC).", "Together these used 4.0 vCPU-hours."]}}